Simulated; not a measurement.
{"formula": "Ba5P8", "space_group": "C2/m", "property": "spin–orbit splittings at the band edges", "method": {"name": "r²SCAN with spin–orbit coupling", "program": "dft", "known_error": "In our tests on 11 semiconductors with no atom heavier than tellurium, r²SCAN's split-off energies were typically 5% under the measured ones (in Carrier and Wei, arXiv:cond-mat/0403409), while its gaps are usually too narrow, and its spin splittings have had only one test against measurement (Sakano et al., arXiv:1205.3005)."}, "notes": ["The bands, and so the gap, were made self-consistent with spin–orbit coupling, with no atom moved.", "The crystal has an inversion, which with time reversal keeps every level twofold, so no band's spins are split.", "Coordinates of k are in the reciprocal axes of the conventional cell."], "caution": "The crystal's structure or ground state is in some doubt; see the notes after the results.", "structure": {"cell": {"a": 7.588, "b": 12.985, "c": 8.203, "beta": 108.06}, "sites": [["Ba", "2a", 0, 0, 0], ["Ba", "4g", 0, 0.3225, 0], ["Ba", "4h", 0, 0.1645, 0.5], ["P", "4i", 0.3016, 0, 0.7364], ["P", "4i", 0.4481, 0, 0.3416], ["P", "8j", 0.216, 0.359, 0.7292]], "relaxed_in": "r²SCAN+rVV10", "starting_structure": "a guess, made by putting other elements into another crystal's structure, and relaxing or resizing it with learned potentials"}, "values": {"r²SCAN_gap_without_the_coupling_eV": 1.08, "r²SCAN_gap_with_the_coupling_eV": 1.07, "valence_top_at": "near k = (0.64, 0.01, −0.44)", "conduction_bottom_at": "zone-boundary point k = (0, 0, 0.5)", "valence_spin_splitting_meV": 0, "valence_spin_splitting_coefficient_α_eV_Å": 0, "conduction_spin_splitting_meV": 0, "conduction_spin_splitting_coefficient_α_eV_Å": 0}, "ground_state": {"method": "r²SCAN+rVV10", "program": "dft", "energy_above_hull_meV_per_atom": 89, "magnetic_order": "none"}, "notes_on_the_results": {"notes": ["Without the coupling, neither edge is a threefold level that lies clear of the other bands, so no split-off energy is given.", "The remaining notes are on the crystal's structure and ground state.", "At its size, the gap in r²SCAN+rVV10 is typically 20 to 40% too narrow, by our tests, and can be under half the real one."]}, "run_times": {"this_property": ["r²SCAN single point, 2 runs (13 atoms): 8 s (3×3×3 k-mesh) and 18 s (96 k-points) on 4 vCPUs (AMD EPYC).", "r²SCAN single point with band energies, 2 runs (13 atoms, 3×3×3 k-mesh): 8 s (bands at 62 k-points) and 9 s (bands at 77 k-points) on 16 vCPUs (AMD EPYC).", "r²SCAN single point with band energies (13 atoms, 3×3×3 k-mesh, bands at 30 k-points): 17 s on 4 vCPUs (AMD EPYC).", "r²SCAN+SOC single point with band energies (13 atoms, 3×3×3 k-mesh, with a search for the band edges over many further k-points): 13 s on 16 vCPUs (AMD EPYC).", "Together these used 11 vCPU-minutes."]}}